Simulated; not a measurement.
{"formula": "Y2Fe2B2CN", "space_group": "P4mm", "property": "magnetocrystalline anisotropy and orbital moments", "method": {"name": "r²SCAN with spin–orbit coupling, in the projected form, by second variation, summed by tetrahedra, without the spins' canting", "program": "dft", "known_error": "On 20 ferromagnetic metals in our tests, given their measured structures and orders, it had the measured easy direction for 16 and the anisotropy constant within a factor of two for 10, but another order can reverse its sign. r²SCAN has no unique form for spins that can tilt. On 60 random magnets with small cells, in the DFT code but with smearing, older PAW data and coarser k-meshes, the spin–orbit part in its multicollinear form, which we trust less, differed from the projected form's by a median of 21%, and had the other sign for 6."}, "notes": ["The anisotropy is for 0 K, and includes the dipolar energy. We haven't tested the orbital moments against measurements.", "An element's sites are numbered as they come in the structure.", "The remaining notes are on the crystal's structure and ground state.", "r²SCAN can give a metal moments that are too large, or that the real one lacks, and can choose the wrong order."], "structure": {"cell": {"a": 3.49, "c": 7.918}, "sites": [["Y", "1a", 0, 0, 0], ["Y", "1b", 0.5, 0.5, 0.324], ["Fe", "2c", 0.5, 0, 0.6678], ["B", "1a", 0, 0, 0.491], ["B", "1b", 0.5, 0.5, 0.8389], ["C", "1a", 0, 0, 0.305], ["N", "1b", 0.5, 0.5, 0.0204]], "relaxed_in": "r²SCAN", "starting_structure": "a calculated one from the Open Quantum Materials Database"}, "values": {"anisotropy_constant_MJ_per_m3": -0.66, "anisotropy_energy_meV_per_magnetic_atom": -0.2, "easy_plane_at_right_angles_to": "c", "direction_is_clear_of_the_k_point_error": true, "orbital_moments_μB": {"spins along c": {"Y1": 0.0, "Y2": -0.001, "Fe": 0.042}, "spins along a": {"Y1": -0.004, "Y2": -0.004, "Fe": 0.05}}}, "ground_state": {"method": "r²SCAN", "program": "dft", "energy_above_hull_meV_per_atom": 60, "magnetic_order": "antiferromagnetic"}, "notes_on_the_results": {"notes": ["In the calculated order, spins are parallel out to 7.80 Å, and opposed in all of the Fe–Fe pairs at 7.92 Å and in all at 8.29 Å. The real crystal's pattern can be another.", "Spin–orbit coupling is added to the collinear state by second variation. In r²SCAN the spin moments within atomic spheres are Y1 ±0.04, Y2 ±0.04, Fe ±2.19, B1 ±0.04, B2 ±0.05, N ±0.03 μB.", "The spins lie in the plane at right angles to c. Along c they cost 0.199 meV per magnetic atom more, so K = −0.66 MJ/m³, to within about 0.05 from the k-points and how they are summed.", "In meV per magnetic atom, the energy along a less that along c is made of −0.085 from spin–orbit coupling in second variation with smearing, +0.000 from removing the smearing and −0.114 from the dipolar fields between the atoms (without a sample's shape). Half the change in each element's spin–orbit energy is Y −0.012, Fe −0.070, B +0.000, C +0.000, N +0.000. That splits what two elements cause together equally between them, and would add up to the first part if second order were exact.", "Orbital moments are means over a site's atoms, projected on orthogonalised (Löwdin) atomic orbitals, in second variation, and positive where parallel to the atom's spin.", "The dipolar part is summed over the spin density of the run without spin–orbit coupling. It leaves out each atom's field on itself, taking an atom to be all the points that lie nearest to it. With touching spheres as the atoms, it would be −0.117 meV per magnetic atom, in place of −0.114.", "In its projected form, r²SCAN sees the spin density only along the direction that is being tested, so a tilt of the spins away from that direction has no exchange field. Symmetry lets the spins cant when they lie along some of these directions. The projected form leaves out the energy of that canting, which can exceed the whole anisotropy, and reverse its sign.", "The finest k-mesh has 2,904 points. The directions' energies are summed on it by tetrahedra, which have no smearing but converge more slowly with the k-mesh. The density, the spin and orbital moments and the elements' shares have a Gaussian smearing of 0.1 eV. The PAW data and the cutoff, of 561 eV, are the defaults of the DFT code."]}, "run_times": {"this_property": ["r²SCAN single point (16 atoms, 363 k-points, spin-polarised): 75 s on 4 vCPUs (Intel Xeon).", "NumPy and SciPy, dipolar sum over the spin density: 15 s on 4 vCPUs (Intel Xeon).", "r²SCAN single point with force-theorem magnetic anisotropy, continued from the converged state (16 atoms, 363 k-points, 2,904-point k-mesh for the non-self-consistent bands, spin-polarised): 24 min on 4 vCPUs (Intel Xeon).", "Together these used 1.7 vCPU-hours."]}}